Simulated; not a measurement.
{"formula": "TaRuRhGe", "space_group": "I-4m2", "property": "optical response and colour of a metal", "method": {"name": "r²SCAN", "program": "dft", "known_error": "In our tests on 21 metals, its reflectance near 633 nm missed the measured one by 4 percentage points in the median, but by 19 to 28 in copper, TiN and AuAl₂, and in an earlier test by 38 in VN."}, "notes": ["The spectrum is that of independent particles, without local fields or spin–orbit coupling. The free electrons' damping isn't calculated, but taken as 0.1 eV. The transitions between bands are smeared by 0.1 eV, and their lifetimes, which would smooth peaks and dips, are left out.", "A reflectance is a flat surface's at normal incidence, and the colour is that of its mirror reflection in daylight. They and ε are means over polarisations. The film is free-standing and has that mean ε, and the sunlight is AM1.5G. The sphere is far smaller than the wavelength, and a value for a range is a mean over photon energy. The dip is the lowest clear local minimum from 390 to 750 nm, and its place is only rough.", "The lowest plasmon is taken as the first energy at which ε₁ rises through zero with an ε₂ under 2, or under 5 if that zero is sharp. The strongest peak of energy loss can lie far higher. Over 8 eV ε₁ often grazes zero, so the plasmon can be many eV wide, and another zero could have counted. Its energy hasn't been tested against measurement."], "structure": {"cell": {"a": 4.01, "c": 7.31}, "sites": [["Ta", "2a", 0, 0, 0], ["Ru", "2c", 0, 0.5, 0.25], ["Rh", "2d", 0, 0.5, 0.75], ["Ge", "2b", 0, 0, 0.5]], "relaxed_in": "r²SCAN", "starting_structure": "a calculated one from the Alexandria database"}, "values": {"unscreened_plasma_energy_of_free_electrons_eV": 2.71, "least_unscreened_plasma_energy_over_polarisations_eV": 1.98, "polarisation_of_plasmon_and_onset": "along c", "lowest_plasmon_eV": 22.63, "interband_onset_eV": null, "reflectance_percent": {"450 nm": 54, "550 nm": 54, "633 nm": 53, "650 nm": 54}, "permittivity_at_633_nm": {"ε1": 16, "ε2": 25}, "dip_in_reflectance": {"wavelength_nm": 490, "reflectance_percent": 52}, "interband_ε2": {"0.5 eV": 49, "0.75 eV": 36, "1 eV": 25, "1.25 eV": 18, "1.5 eV": 27, "2 eV": 25, "3 eV": 29, "5 eV": 15}, "colour_CIELAB": {"L*": 78, "a*": 1, "b*": 0, "C*": 1}, "sunlight_absorbed_by_an_opaque_piece_percent": 46, "daylight_through_a_10_nm_film_percent": 16, "width_of_hyperbolic_range_eV": 0.0, "absorption_of_a_small_sphere_in_water_um2_per_um3": {"400 to 700 nm": 7.3, "700 to 1350 nm": 2.8}, "mean_interband_ε2_from_800_to_2500_nm": 29}, "ground_state": {"method": "r²SCAN", "program": "dft", "energy_above_hull_meV_per_atom": 50, "magnetic_order": "none"}, "notes_on_the_results": {"notes": ["The free electrons' plasma energy is 2.71 eV (2.0 across c and 3.8 along c). The plasmon is given for light polarised along c, where the crystal conducts best. That polarisation's ε₁ first rises through zero at 0.33 eV, but with an ε₂ of 60 that is too damped to count as a plasmon. The lowest zero that is sharp, or has little loss, is the plasmon at 22.63 eV.", "Up to 8 eV, the mean ε₂ of the transitions between bands has local peaks of 48 at 0.6 eV, 31 at 1.6 eV and 30 at 3.1 eV. For light polarised along c, the ε₂ of the transitions between bands is already over 1 at 0.3 eV, the lowest energy that is looked at, so no onset is given. A clear window, in which it stays under 1 just above the plasmon, is looked for only where the plasmon lies under 5 eV.", "At 633 nm, depending on the polarisation, it reflects 52% across c and 56% along c, a contrast of 4 points.", "The absorption of a small sphere of it in water has no strong, clear peak between 0.5 and 5 eV, but rises to 35 μm² per μm³ by 5 eV. The sphere's plasmon needs ε₁ near −3.5 and a small ε₂.", "From 0.61 eV to 1.08 eV, ε₁ is negative for one polarisation and positive for another, and that is the widest of several such stretches. But to count as hyperbolic it has to be larger in size than ε₂ in both, and no such range is 0.05 eV wide. Within that stretch it comes nearest at 0.84 eV, where ε is 24 + 23i across c and −11 + 53i along c."]}, "run_times": {"this_property": ["r²SCAN single point with independent-particle optics (4 atoms, 972 k-points, 486-point k-mesh for the optics, 65 bands, k·p interpolation between the k-points): 48 s on 4 vCPUs (Intel Xeon)."]}}